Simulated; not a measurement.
{"formula": "SiO2", "space_group": "P2_12_12_1", "property": "orbital make-up of the electronic states", "method": {"name": "r²SCAN, with Löwdin's projections of the states", "program": "our DFT code", "known_error": "In our tests on 61 crystals, our DFT code and VASP agreed within 0.05 eV on a centre and 1 point on a share nine times in ten, but another choice of orbitals often changes a share by 10 to 60% of itself, and typically moves a centre by 0.1 eV, or by 0.3 for an early metal's d and 0.7 for a metal's p."}, "notes": ["Our DFT code projects the states on free atoms' orbitals, made orthogonal by Löwdin's method, and our own script averages over energy, so counts and shares are approximate.", "A shell's centre is the mean energy of the middle 80% of its filled states, over all its element's atoms, and its marks are the means around their 10% and 90% points. Its count includes its share of the bonds, so a formally empty shell has one too.", "What a shell has below the lowest energy that is counted, as in the 2s bands of N, O and F, is left out, so its count can be short.", "Energies are from the valence-band top, and states are counted down to −12 eV. A shell may have gaps between its marks, so its centre is a mean and needn't be a level. Weight in a distant band can pull a mark far out, and the centre too.", "The shares of the highest filled and the lowest empty state are means over any states that are degenerate with them. Those within 0.3 eV can differ, since a flatter band nearby can outweigh that state.", "The remaining notes are on the crystal's structure and ground state.", "A real form can lie above another if it is made at high pressure or temperature. DFT can also misrank two forms, as r²SCAN puts rutile above anatase, and hcp Co above bcc.", "The gap in r²SCAN is typically 20 to 30% too narrow, by our tests."], "caution": "Some of these results are doubtful; see the notes after them.", "structure": {"cell": {"a": 4.929, "b": 8.3, "c": 26.396}, "sites": [["Si", "4a", 0.0096, 0.1856, 0.028], ["Si", "4a", -0.0101, 0.7972, 0.3606], ["Si", "4a", -0.0111, 0.8315, 0.6956], ["Si", "4a", 0.1523, 0.6715, 0.1379], ["Si", "4a", 0.1522, 0.7059, 0.806], ["Si", "4a", 0.1512, 0.8111, 0.0281], ["O", "4a", 0.1185, 0.5138, 0.8044], ["O", "4a", 0.0719, 0.7395, 0.0828], ["O", "4a", 0.1182, 0.4793, 0.1385], ["O", "4a", 0.1163, 0.0033, 0.0287], ["O", "4a", 0.0865, 0.7411, 0.4162], ["O", "4a", 0.0375, 0.2313, 0.515], ["O", "4a", 0.0789, 0.7804, 0.7516], ["O", "4a", 0.0363, 0.2527, 0.3192], ["O", "4a", 0.0364, 0.2842, 0.6505], ["O", "4a", 0.2463, 0.8192, 0.6579], ["O", "4a", 0.2467, 0.786, 0.3228], ["O", "4a", 0.2473, 0.6975, 0.5097]], "relaxed_in": "r²SCAN", "starting_structure": "a measured one from the Crystallography Open Database"}, "values": {"filled_shells": {"Si 3p": {"electrons_per_atom": 0.9, "centre_eV": -4.6, "lower_mark_eV": -6.8, "upper_mark_eV": -1.8}, "O 2p": {"electrons_per_atom": 5.2, "centre_eV": -2.71, "lower_mark_eV": -6.8, "upper_mark_eV": -0.5}}, "shares_within_0.3_eV_of_the_valence_band_top_percent": {"O 2p": 98, "Si 3p": 1, "the rest": 1}, "shares_within_0.3_eV_of_the_conduction_band_bottom_percent": {"Si 3p": 6, "O 2p": 2, "the rest": 92}, "shares_of_the_highest_filled_state_percent": {"O 2p": 99, "the rest": 1}, "shares_of_the_lowest_empty_state_percent": {"O 2p": 1, "the rest": 99}}, "ground_state": {"method": "r²SCAN", "program": "our DFT code", "energy_above_hull_meV_per_atom": 10, "magnetic_order": "none"}, "notes_on_the_results": {"notes": ["The rest of the states lies in shells that aren't named, such as most elements' outer s, or in no orbital, as between the atoms. At the conduction-band bottom it is so large that the named shells are a poor description.", "The remaining notes are on the crystal's structure and ground state.", "The crystal lies 10 meV per atom above another structure of this formula, a measured one (COD 9005017) in space group P3_221."]}, "run_times": {"this_property": ["Our DFT code, r²SCAN single point with density of states (72 atoms, 45 k-points, 231-point k-mesh for the density of states): 7.7 min on 16 vCPUs (AMD EPYC)."]}}